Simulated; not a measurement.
{"material": "amorphous SiO₂/largely crystalline HfO₂ with an oxide layer of 75% Mo and 25% Ge", "family": "dipole layers between amorphous silica and largely crystalline hafnia", "design": {"dopant": "Ge", "codopant": "Mo", "share": 75}, "added_cations_1e14_per_cm2": {"Ge": 1.81, "Mo": 5.44}, "method": "Learned potentials made this structure. NEP89 quenched the two films, and PET-MAD relaxed them, and then, with every mass set to 25 u, melted the middle of the stack at 5000 K, held it at 3200 K for 4.5 ps, cooled it to 1400 K in 9 ps and then to 100 K, and relaxed it. r²SCAN at 500 eV (PAW, Γ point, dipole correction) then relaxed it for up to 12 steps, towards 0.12 eV/Å. Atoms tagged 0 stayed where the potentials put them, and those tagged 2 moved as one body. The undoped stacks' and crystalline oxides' values were calculated beforehand in the DFT code, with the same PAW files. A threshold shift is the vacuum step of a blank, which is the same stack with a layer of HfO₂, less this stack's.", "check_against_measurements": "This method missed its check: for six elements, differences between mean shifts were 0.32 V off, where 0.25 was allowed and predicting no change gives 0.44. That supports a large change's direction, and not its size. The other quantities are unchecked. No measured shift was compared for Ge. No measured shift was compared for Mo.", "limits": "There is no silicon channel, gate metal or fixed charge, and the layer was put at the interface by hand. The potentials have no explicit long-range electrostatics. PET-MAD's energies favour large dipoles more than r²SCAN's do, so it probably exaggerates differences between layers. The slab's free faces can set its gap. The melt's height is fixed by an assumed volume for each oxide, which the added thickness mostly repeats.", "note": "This is one small glass. Its step scatters from glass to glass by 0.6 to 1.2 V, depending on the layer, so only the mean of many is a prediction. A state's shares are as the DFT code divides it among the atoms, and another division would give other shares.", "zero_of_the_shifts": "The blank only adds HfO₂ to HfO₂, which should shift nothing, yet its vacuum step lies 0.26 ± 0.05 V from that of the stack with no layer, for an unknown cause. So the zero of these shifts is unsure by about that much, and those from the blank were mostly more negative than the measured ones. This layer's mean shift is negative from the blank and positive from the stack with no layer, so the calculation doesn't show which way it moves a threshold.", "threshold_shift_of_all_cells_V": {"mean": -0.179, "standard_error": 0.084, "cells": 123, "mean_from_the_stack_with_no_layer": 0.086}, "r2SCAN": {"vacuum_step_hafnia_less_silica_eV": -1.01, "slab_gap_eV": 1.783, "highest_filled_state_shares": {"O": 0.95, "Si": 0.0, "Hf": 0.05, "Ge": 0.0, "Mo": 0.0}, "lowest_empty_state_shares": {"O": 0.35, "Si": 0.0, "Hf": 0.0, "Ge": 0.01, "Mo": 0.64}, "threshold_shift_V": -0.607, "largest_force_left_eV_per_angstrom": 0.117, "dopants": {"Ge": {"effective_coordination_number": 3.99, "oxygen_bond_angstrom": 1.76, "share_of_its_oxygens_on_Si": 0.29, "share_of_its_oxygens_on_Hf": 0.0}, "Mo": {"effective_coordination_number": 3.9, "oxygen_bond_angstrom": 1.792, "share_of_its_oxygens_on_Si": 0.0, "share_of_its_oxygens_on_Hf": 0.36}}, "Si_O_Si_bridges": 47, "oxygens_on_one_Si": 2, "O_O_bonds": 0}, "structure_from_the_learned_potentials": {"cell_angstrom": [10.5, 10.5, 30.0], "elements": "O O O O Si O Si O O O O O Si O O Si Si Si O Si Si O O O Si O Si O O Si O O O Si O O O O O Si Si O O Si O O O O O Si Si O O O O O O Si Si O Si O O O Si Si O O Si O O Si O O Hf Hf O O O O O O O O O Hf Hf O Hf O Hf Hf Hf Hf O O Hf O Hf O O O O O O O O Hf Hf O Hf Hf Hf O O O Hf O O O O O O Hf O Hf O O O O O O Hf Hf O O O Hf O O O O Hf Hf Ge O Ge O O O Mo O Mo O Mo O O O O O O O O O Mo O O O Mo O Mo O O O", "tags": "101100001101111010111001000011101101111100010001011101000000111001010010112112121122211212111222212212111212222211222221211211111212212111122212111111111111111111111111111111", "positions_angstrom": [[3.671, 8.106, 9.978], [8.443, 6.073, 7.626], [6.383, 5.387, 12.328], [4.96, 10.092, 11.373], [9.724, 2.888, 8.108], [2.887, 0.908, 7.812], [4.263, 3.494, 6.78], [10.034, 6.24, 5.616], [0.92, 9.321, 9.822], [1.02, 0.658, 11.739], [4.219, 4.968, 6.113], [10.064, 6.648, 10.0], [3.68, 1.725, 8.934], [4.966, 5.903, 10.242], [0.999, 5.946, 12.193], [7.697, 0.242, 5.637], [2.157, 1.862, 11.737], [8.454, 5.959, 5.993], [6.715, 1.687, 10.681], [2.177, 4.986, 11.614], [4.954, 5.991, 11.868], [3.634, 6.554, 7.975], [2.22, 6.694, 5.81], [8.649, 1.164, 12.188], [1.938, 1.7, 6.726], [7.77, 4.581, 5.403], [6.352, 8.117, 5.897], [4.83, 7.526, 5.753], [7.802, 5.45, 9.994], [5.882, 0.363, 10.268], [8.279, 3.615, 11.663], [3.028, 2.708, 6.024], [8.922, 8.786, 8.75], [9.111, 5.681, 9.055], [8.655, 2.882, 6.92], [9.109, 2.101, 9.502], [4.424, 0.456, 15.171], [4.766, 7.568, 12.292], [2.944, 1.733, 10.337], [8.257, 2.164, 10.92], [7.491, 9.409, 8.28], [9.236, 10.458, 5.194], [0.541, 7.594, 7.711], [1.1, 9.536, 11.426], [6.641, 9.567, 5.165], [3.904, 3.24, 8.372], [10.012, 4.357, 8.742], [6.861, 9.73, 9.709], [6.643, 8.289, 7.48], [3.642, 6.533, 9.545], [7.821, 5.172, 11.595], [2.566, 9.139, 12.003], [7.672, 0.173, 7.271], [0.024, 8.42, 12.009], [0.144, 10.117, 7.479], [0.609, 8.67, 5.31], [5.844, 3.1, 6.609], [0.024, 8.908, 8.559], [0.727, 7.261, 6.111], [7.322, 1.73, 5.085], [10.256, 6.837, 11.632], [1.676, 3.432, 11.742], [2.423, 5.601, 10.111], [1.306, 0.767, 5.554], [0.179, 10.134, 5.848], [4.025, 8.747, 11.431], [0.671, 2.4, 7.526], [8.891, 6.204, 12.28], [3.73, 6.478, 6.377], [7.495, 7.1, 5.351], [5.029, 0.877, 9.02], [7.357, 3.101, 5.992], [7.536, 1.97, 20.908], [2.257, 1.89, 21.046], [7.38, 7.113, 24.487], [1.119, 3.595, 20.743], [2.56, 8.877, 14.889], [8.528, 1.864, 24.914], [7.131, 0.418, 16.675], [8.854, 3.615, 23.102], [10.244, 8.79, 21.208], [4.946, 3.61, 19.353], [3.277, 5.36, 24.912], [0.88, 3.611, 22.909], [0.841, 8.863, 24.867], [1.181, 0.104, 20.799], [9.088, 1.746, 19.536], [8.529, 8.862, 24.915], [6.248, 3.55, 20.821], [6.128, 3.616, 22.902], [3.703, 5.388, 19.499], [3.739, 8.86, 19.544], [1.184, 7.151, 20.741], [7.38, 3.613, 24.488], [3.283, 8.867, 24.911], [6.087, 8.865, 24.856], [4.719, 8.866, 23.381], [10.306, 0.097, 19.328], [9.971, 8.864, 23.393], [3.282, 1.864, 24.911], [2.538, 7.134, 19.224], [3.599, 3.613, 23.094], [0.876, 7.086, 16.361], [3.752, 1.974, 17.452], [2.292, 8.848, 21.058], [3.604, 7.114, 23.102], [2.549, 0.099, 19.289], [4.719, 1.865, 23.381], [7.383, 0.112, 24.488], [0.838, 1.865, 24.869], [9.971, 1.864, 23.394], [2.133, 3.612, 24.492], [6.387, 0.13, 20.777], [0.552, 2.006, 14.317], [8.852, 7.117, 23.096], [6.083, 5.364, 24.859], [2.133, 7.113, 24.492], [6.13, 7.112, 22.9], [0.882, 7.116, 22.908], [4.983, 5.38, 21.247], [3.603, 0.116, 23.095], [2.239, 5.344, 20.971], [1.615, 0.473, 16.475], [2.137, 0.113, 24.493], [10.32, 7.228, 18.988], [6.355, 7.097, 20.746], [10.254, 1.836, 21.25], [7.534, 2.832, 18.436], [4.975, 1.832, 21.27], [0.835, 5.368, 24.86], [8.92, 8.874, 17.446], [8.525, 5.366, 24.911], [4.716, 5.363, 23.383], [3.706, 1.812, 19.578], [6.087, 1.866, 24.855], [4.986, 8.829, 21.22], [10.219, 5.555, 21.166], [9.07, 5.479, 19.502], [6.288, 3.11, 16.074], [8.856, 0.113, 23.102], [0.881, 0.112, 22.912], [6.13, 0.113, 22.902], [8.909, 8.943, 19.628], [9.967, 5.367, 23.387], [7.659, 1.208, 13.638], [9.518, 1.972, 17.199], [4.45, 1.862, 14.095], [6.332, 8.401, 16.155], [3.816, 3.245, 14.99], [8.47, 2.066, 14.963], [7.511, 2.164, 16.757], [7.408, 10.02, 14.182], [3.102, 3.457, 16.706], [2.429, 3.565, 19.152], [0.045, 1.268, 15.747], [1.404, 3.282, 16.501], [6.055, 1.933, 13.414], [7.476, 8.878, 21.082], [3.719, 9.039, 17.36], [3.227, 1.576, 12.91], [3.59, 5.038, 17.343], [7.488, 5.122, 20.658], [3.631, 5.16, 12.386], [7.81, 0.107, 19.285], [9.817, 7.155, 16.96], [7.847, 7.166, 19.319], [8.81, 7.644, 15.404], [10.018, 3.638, 19.422], [3.102, 9.973, 16.027], [5.028, 0.123, 19.332], [7.767, 9.166, 15.806], [9.206, 5.529, 17.341], [5.018, 7.086, 19.281], [9.767, 10.281, 15.312]]}, "structure_after_r2SCAN": {"cell_angstrom": [10.5, 10.5, 30.0], "elements": "O O O O Si O Si O O O O O Si O O Si Si Si O Si Si O O O Si O Si O O Si O O O Si O O O O O Si Si O O Si O O O O O Si Si O O O O O O Si Si O Si O O O Si Si O O Si O O Si O O Hf Hf O O O O O O O O O Hf Hf O Hf O Hf Hf Hf Hf O O Hf O Hf O O O O O O O O Hf Hf O Hf Hf Hf O O O Hf O O O O O O Hf O Hf O O O O O O Hf Hf O O O Hf O O O O Hf Hf Ge O Ge O O O Mo O Mo O Mo O O O O O O O O O Mo O O O Mo O Mo O O O", "tags": "101100001101111010111001000011101101111100010001011101000000111001010010112112121122211212111222212212111212222211222221211211111212212111122212111111111111111111111111111111", "positions_angstrom": [[3.703, 8.103, 9.97], [8.443, 6.073, 7.626], [6.407, 5.379, 12.327], [4.969, 10.096, 11.369], [9.724, 2.888, 8.108], [2.887, 0.908, 7.812], [4.263, 3.494, 6.78], [10.034, 6.24, 5.616], [0.918, 9.326, 9.824], [1.084, 0.644, 11.766], [4.219, 4.968, 6.113], [10.077, 6.648, 9.997], [3.684, 1.724, 8.934], [4.988, 5.899, 10.24], [1.019, 5.933, 12.19], [7.697, 0.242, 5.637], [2.215, 1.856, 11.765], [8.454, 5.959, 5.993], [6.734, 1.683, 10.675], [2.21, 4.985, 11.624], [4.984, 5.991, 11.868], [3.634, 6.554, 7.975], [2.22, 6.694, 5.81], [8.726, 1.149, 12.122], [1.938, 1.7, 6.726], [7.77, 4.581, 5.403], [6.352, 8.117, 5.897], [4.83, 7.526, 5.753], [7.812, 5.451, 9.994], [5.889, 0.367, 10.264], [8.294, 3.604, 11.651], [3.028, 2.708, 6.024], [8.922, 8.788, 8.754], [9.118, 5.683, 9.053], [8.655, 2.882, 6.92], [9.12, 2.097, 9.483], [4.604, 0.409, 15.104], [4.808, 7.571, 12.281], [2.963, 1.721, 10.343], [8.276, 2.161, 10.895], [7.491, 9.409, 8.28], [9.236, 10.458, 5.194], [0.541, 7.594, 7.711], [1.126, 9.526, 11.43], [6.641, 9.567, 5.165], [3.904, 3.24, 8.372], [10.012, 4.357, 8.742], [6.859, 9.728, 9.707], [6.643, 8.289, 7.48], [3.662, 6.529, 9.544], [7.842, 5.164, 11.592], [2.588, 9.104, 11.994], [7.672, 0.173, 7.271], [0.049, 8.407, 12.009], [0.144, 10.117, 7.479], [0.609, 8.67, 5.31], [5.844, 3.1, 6.609], [0.024, 8.908, 8.559], [0.727, 7.261, 6.111], [7.322, 1.73, 5.085], [10.279, 6.826, 11.629], [1.733, 3.426, 11.76], [2.448, 5.599, 10.119], [1.306, 0.767, 5.554], [0.179, 10.134, 5.848], [4.052, 8.741, 11.425], [0.671, 2.4, 7.526], [8.917, 6.188, 12.273], [3.73, 6.478, 6.377], [7.495, 7.1, 5.351], [5.039, 0.886, 9.017], [7.357, 3.101, 5.992], [7.731, 1.947, 20.859], [2.452, 1.866, 20.99], [7.579, 7.079, 24.441], [1.31, 3.555, 20.684], [2.804, 8.788, 14.845], [8.727, 1.829, 24.868], [7.353, 0.313, 16.618], [9.053, 3.58, 23.056], [10.446, 8.761, 21.159], [5.126, 3.569, 19.298], [3.476, 5.326, 24.866], [1.079, 3.576, 22.863], [1.04, 8.828, 24.821], [1.369, 0.069, 20.755], [9.275, 1.714, 19.496], [8.728, 8.827, 24.869], [6.426, 3.518, 20.78], [6.327, 3.581, 22.856], [3.896, 5.359, 19.44], [3.927, 8.826, 19.506], [1.384, 7.119, 20.708], [7.579, 3.579, 24.442], [3.482, 8.833, 24.865], [6.286, 8.83, 24.81], [4.918, 8.831, 23.335], [10.496, 0.069, 19.279], [10.17, 8.83, 23.346], [3.482, 1.83, 24.865], [2.723, 7.105, 19.185], [3.798, 3.579, 23.048], [1.123, 7.115, 16.387], [3.905, 1.888, 17.409], [2.492, 8.814, 21.026], [3.803, 7.08, 23.056], [2.732, 0.055, 19.249], [4.918, 1.831, 23.335], [7.582, 0.078, 24.442], [1.038, 1.831, 24.823], [10.17, 1.83, 23.348], [2.332, 3.578, 24.446], [6.582, 0.095, 20.734], [0.688, 2.025, 14.224], [9.051, 7.082, 23.05], [6.282, 5.33, 24.813], [2.332, 7.079, 24.446], [6.329, 7.078, 22.854], [1.081, 7.082, 22.862], [5.183, 5.342, 21.19], [3.802, 0.082, 23.049], [2.439, 5.289, 20.905], [1.816, 0.441, 16.338], [2.336, 0.079, 24.447], [10.512, 7.21, 18.942], [6.548, 7.058, 20.693], [10.45, 1.804, 21.197], [7.708, 2.755, 18.378], [5.172, 1.799, 21.218], [1.034, 5.334, 24.814], [9.106, 8.835, 17.393], [8.724, 5.332, 24.865], [4.916, 5.329, 23.337], [3.902, 1.762, 19.531], [6.286, 1.832, 24.809], [5.189, 8.791, 21.163], [10.413, 5.524, 21.107], [9.271, 5.446, 19.445], [6.455, 2.994, 16.027], [9.055, 0.079, 23.056], [1.08, 0.078, 22.866], [6.33, 0.078, 22.856], [9.099, 8.908, 19.587], [10.166, 5.332, 23.341], [7.79, 1.181, 13.601], [9.698, 1.942, 17.115], [4.58, 1.85, 14.081], [6.589, 8.291, 16.033], [3.978, 3.206, 15.024], [8.637, 2.026, 14.902], [7.698, 2.08, 16.706], [7.622, 9.976, 14.125], [3.224, 3.402, 16.74], [2.6, 3.509, 19.048], [0.229, 1.268, 15.659], [1.539, 3.219, 16.435], [6.184, 1.896, 13.39], [7.674, 8.837, 21.036], [3.933, 9.012, 17.321], [3.328, 1.587, 12.91], [3.722, 5.012, 17.298], [7.684, 5.068, 20.568], [3.66, 5.17, 12.39], [8.002, 0.071, 19.25], [10.04, 7.138, 16.922], [8.04, 7.13, 19.272], [9.087, 7.618, 15.322], [10.205, 3.601, 19.365], [3.303, 9.915, 15.973], [5.223, 0.09, 19.289], [8.007, 9.108, 15.73], [9.452, 5.504, 17.287], [5.212, 7.043, 19.229], [9.986, 10.261, 15.232]]}, "run_times": ["melt and quench of 2 cells with the learned potential PET-MAD, 64 runs (174 atoms): 3,781 to 7,024 s each on 4 vCPUs (AMD EPYC, Intel Xeon).", "r²SCAN relaxation, 128 runs (174 atoms): 132 to 1,080 s each on 16 vCPUs (AMD EPYC, Intel Xeon).", "HSE06 single point, 3 runs (174 atoms): 662 to 1,084 s each on 16 vCPUs (AMD EPYC, Intel Xeon)."]}